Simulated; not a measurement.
{"formula": "NaCoZnH6", "space_group": "P312", "property": "band gap", "method": {"name": "HSE06, without phonons or spin–orbit coupling, but for the values that name the coupling", "program": "dft", "known_error": "In our tests on eight compounds of Cr, Fe, Co or Ni without moments, HSE06's gap was always wider than the measured one, by 0.5 to 2.3 eV, about as much as it lay above plain r²SCAN's."}, "notes": ["If this gap lies between the filled and the empty d levels of Co, HSE06 may overstate it, since in pyrite it sets such levels over 1 eV farther apart than GW does (Zhang and Jiang, 2021, Front. Chem. 9, 747972).", "HSE06's band edges were sought on its k-mesh, at points where the ground state's bands lie at or near their edges, and where its own levels pointed to a narrower gap. So a place that symmetry doesn't fix is usually taken from those bands, and is only rough.", "Coordinates of k are in the reciprocal axes of the conventional cell."], "values": {"band_gap_eV": 2.99, "gap_type": "indirect", "valence_top_at": "near k = (0, 0, 0.4)", "conduction_bottom_at": "near k = (0.33, 0.33, 0.44)", "least_direct_gap_eV": 4.0, "least_direct_gap_at": "near k = (0.33, 0.33, 0.44)", "band_gap_with_spin_orbit_eV": 2.96}, "structure": {"cell": {"a": 4.403, "c": 4.864}, "sites": [["Na", "1a", 0, 0, 0], ["Co", "1d", "1/3", "2/3", 0.5], ["Zn", "1f", "2/3", "1/3", 0.5], ["H", "6l", 0.0521, 0.3995, 0.3064]], "relaxed_in": "r²SCAN", "starting_structure": "a calculated one from the Alexandria database"}, "ground_state": {"method": "r²SCAN", "program": "dft", "energy_above_hull_meV_per_atom": 0, "band_gap_eV": 1.89, "magnetic_order": "none"}, "notes_on_the_results": {"notes": ["The gap with spin–orbit coupling is HSE06's, less the 0.03 eV that the coupling takes from the gap in r²SCAN on this structure."]}, "run_times": {"this_property": ["HSE06 single point with band energies (9 atoms, 5×5×5 k-mesh, bands at 4 k-points): 13 s on 16 vCPUs (Intel Xeon).", "r²SCAN+SOC single point with band energies (9 atoms, 5×5×5 k-mesh, with a search for the band edges over many further k-points): 9 s on 16 vCPUs (Intel Xeon).", "Together these used 5.9 vCPU-minutes.", "Of these, the runs added for a study of the band edges with spin–orbit coupling (methods run: r²SCAN+SOC) used 2.4 vCPU-minutes.", "A calculation may also rest on runs that weren't added for it."]}}